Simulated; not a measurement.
{"formula": "Bi6SeO12", "space_group": "R-3", "property": "vacancy", "of": {"defect": "O vacancy", "site": ["O", "18f", 0.0363, 0.161, 0.8894], "charge": 0}, "method": {"name": "r²SCAN supercell, relaxed in a fixed cell", "program": "dft", "known_error": "In 25 pure metals the vacancy's energy was 0.3 eV from the measured one on average and up to 1.1 eV off, and O's in twelve oxides 0.8 eV and up to 1.9; no alloy or metallic compound was checked, and of magnetic compounds only two oxides, whose O vacancies were 0.3 and 0.9 eV too high."}, "notes": ["It is in a supercell of 76 atoms that repeats every 10.4 Å.", "In the compound the chemical potential of O is at most its element's, and wherever it is lower, the vacancy costs less by as much.", "Only the neutral defect was calculated, though in a crystal with a gap a charged one may cost less.", "An element's sites are numbered in the order in which the structure lists them.", "The values leave out spin–orbit coupling.", "The remaining notes are on the crystal's structure and ground state.", "With spin–orbit coupling a gap in r²SCAN is usually too narrow, so it needn't be nearer the real one than the gap without."], "caution": "Some of these results are doubtful; see the notes after them.", "structure": {"cell": {"a": 10.412, "c": 9.186}, "sites": [["Bi", "18f", 0.0471, 0.2372, 0.6597], ["Se", "3a", 0, 0, 0], ["O", "18f", 0.0363, 0.161, 0.8894], ["O", "18f", 0.0399, 0.203, 0.3922]], "relaxed_in": "r²SCAN", "starting_structure": "a calculated one from the Alexandria database"}, "values": {"formation_energy_with_its_atom_put_in_its_element_eV": 0.72, "the_same_with_no_atom_moved_eV": 2.55, "element_as": "O₂ molecules", "change_of_net_moment_muB": 0.0}, "ground_state": {"method": "r²SCAN", "program": "dft", "energy_above_hull_meV_per_atom": 103, "magnetic_order": "none"}, "notes_on_the_results": {"notes": ["Another defect let the crystal relax to a form that is 7 meV per atom lower, so the crystal is unstable at 0 K, and these numbers are for the undistorted form.", "Of the sites that DFT relaxed, the cheapest is O1.", "Relaxing moves the nearest atom, Se, by 0.17 Å outwards. The distances that shorten by 0.4 Å or more, to under 3.6 Å, are 4 Bi–O from 2.92 to 2.42 Å, 1 O–O from 3.55 to 2.92 Å, 4 O–O from 3.42 to 2.98 Å and 1 O–O from 3.55 to 3.03 Å. Further out, 2 O move by 0.7 to 0.8 Å.", "The crystal's gap in r²SCAN is 2.29 eV, and the vacancy leaves no level deep in it, and no free electrons or holes. Its filled levels lie in the valence band or near it, so any electrons that it frees lie that low, which doesn't rule out a deep donor.", "A learned potential (PET-OMat) gave DFT its first guess, and found no other low minimum by pushing the atoms around this vacancy. From the undistorted crystal, DFT reached the same energy. A further site was relaxed only with that potential, which puts O2 higher, though it can misrank them.", "The remaining notes are on the crystal's structure and ground state.", "Without spin–orbit coupling, a wide gap in r²SCAN of an oxide of Bi is typically within about 10% of the measured edge of absorption."]}, "run_times": {"this_property": ["The learned potential PET-OMat, relaxations of a supercell with a vacancy (75 atoms, 2 defect positions): 58 s on 16 vCPUs (Intel Xeon).", "r²SCAN relaxation in a fixed cell, 3 runs (9 k-points): from 95 s (76 atoms, 8 steps) to 3.3 min (75 atoms, 13 steps) on 16 vCPUs (Intel Xeon), summing to 6.8 min.", "r²SCAN single point, 6 runs (75 atoms): from 39 s (9 k-points) to 1.9 min (9 k-points, spin-polarised) on 16 vCPUs (Intel Xeon), summing to 8.5 min.", "r²SCAN single point, 2 runs (19 atoms): 7 s (36 k-points) and 8 s (4×4×4 k-mesh) on 4 vCPUs (AMD EPYC).", "Together these used 4.4 vCPU-hours.", "Its runs, timed or not, include those on the perfect crystal, but not any shared ones behind its element's energy."]}}